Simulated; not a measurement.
{"formula": "Ba2Cu3O5", "space_group": "Immm", "property": "surface energy and work function", "of": {"face": "(1 0 1)", "termination": "Ba, with O at 0.54 Å beneath it as cut"}, "method": {"name": "r²SCAN on a slab", "program": "dft", "known_error": "In our r²SCAN tests on four faces of Fe and Ni, work functions were 0.25 to 1.0 eV too low, and Fe's mean surface energy matched measurement; other magnets' are untested."}, "notes": ["The slab was started in the crystal's magnetic order, and no other was tried at the face.", "The surface stress is rough: in our test on one face of a metal, it went from 0.8 to 1.9 N/m with the mesh and the thickness.", "The moments are sizes, for each element's outermost atoms, however deep those lie. Each is within a sphere whose radius is about 0.4 of its atom's shortest bond, so a change in that bond at the face changes the value by that alone.", "The cut breaks 21.4 Ba–O (2.74 to 3.13 Å) and 5.4 Cu–O (1.98 Å) bonds per nm², for the two new faces together.", "The slab is bare and stoichiometric. A learned potential (PET-OMat) chose its cut and starting positions, from which r²SCAN relaxed it. A reconstruction may have been missed, and no other thickness was tried.", "The remaining notes are on the crystal's structure and ground state.", "Without a U, r²SCAN can turn an insulating oxide or halide with moments into a metal.", "r²SCAN can give a metal moments that are too large, or that the real one lacks, and can choose the wrong order."], "caution": "Some of these results are doubtful; see the notes after them.", "values": {"surface_energy_J_per_m2": 0.86, "work_function_eV": 3.26, "tensile_surface_stress_averaged_over_directions_N_per_m": 1.1, "outer_atoms_move_out_from_slab_middle_A": {"Ba": -0.2}, "moment_within_spheres_of_topmost_atoms_μB": {"Cu": 0.17}, "their_moment_within_spheres_in_the_crystal_μB": {"Cu": 0.47}}, "structure": {"cell": {"a": 3.775, "b": 3.98, "c": 18.369}, "sites": [["Ba", "4i", 0, 0, 0.3907], ["Cu", "2a", 0, 0, 0], ["Cu", "4i", 0, 0, 0.2216], ["O", "2d", 0.5, 0, 0.5], ["O", "4i", 0, 0, 0.103], ["O", "4j", 0.5, 0, 0.2547]], "relaxed_in": "r²SCAN", "starting_structure": "a calculated one from the Open Quantum Materials Database", "slab": {"atoms": 60, "thickness_A": 11.1, "surface_cell": {"a": 7.96, "b": 9.58, "gamma": 102.0}}}, "ground_state": {"method": "r²SCAN", "program": "dft", "energy_above_hull_meV_per_atom": 53, "magnetic_order": "antiferromagnetic"}, "notes_on_the_results": {"notes": ["Those differ slightly, which adds to the error of any difference between the runs, and can by itself fail a check.", "Relaxing moves Cu atoms by up to 1.0 Å, so the values are of a face that has rearranged, and may no longer end as it was cut.", "The remaining notes are on the crystal's structure and ground state.", "Another structure of this formula, one built by analogy in space group Cmmm, lies 24 meV per atom below the crystal."]}, "run_times": {"this_property": ["The learned potential PET-OMat, first guess at the structure, which DFT may not use (20 atoms): 7 s on 4 vCPUs (AMD EPYC).", "The learned potential PET-OMat, screening and relaxations of candidate slabs, 4 runs: from 63 s (at most 96 atoms, 1 face) to 4.9 min (at most 96 atoms, 10 faces) on 16 vCPUs, summing to 12 min.", "r²SCAN relaxation in a fixed cell, 3 runs (spin-polarised, cell with vacuum, 6 steps): from 3.5 min (60 atoms, 20 k-points) to 5.9 min (40 atoms, 40 k-points) on 16 vCPUs, summing to 14 min.", "r²SCAN single point, 8 runs (spin-polarised): from 3.1 min (20 atoms, 756 k-points) to 15 min (80 atoms, 48 k-points, cell with vacuum) on 16 vCPUs (Intel Xeon), summing to 56 min.", "r²SCAN relaxation in a fixed cell, with its SCF unconverged (80 atoms, 20 k-points, spin-polarised, cell with vacuum): 94 min on 16 vCPUs (Intel Xeon).", "r²SCAN relaxation in a fixed cell (80 atoms, 20 k-points, spin-polarised, cell with vacuum, 11 steps): 8.1 h on 32 vCPUs (Intel Xeon).", "Together these used 306 vCPU-hours.", "These runs were for 4 cuts of its faces together."]}}